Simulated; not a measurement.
{"material": "amorphous Al₅₉Li₃₄Si₇ oxide", "nominal_atomic_percent": {"Al": 26.88, "Li": 15.49, "O": 54.44, "Si": 3.19}, "how_its_cells_were_made": "The learned potential PET-MAD-S 1.6 cooled 6 melts of about 99 atoms (starting temperature 3400 to 3800 K) at 94 to 110 K/ps, with its pressure corrected to DFT's, to 45% of their starting temperature, and then to 300 K in a few ps. VASP, in r²SCAN+rVV10 without spin, then relaxed each glass's atoms and volume at 0 K. Springs kept the hot anions from pairing. So fast a quench leaves more disorder than a real glass has, and the composition may really crystallise or unmix.", "cell": "Number 1 of 6. One cell's values scatter about the glass's.", "atoms_in_the_cell": {"Al": 27, "Li": 15, "O": 54, "Si": 3}, "structure": {"method": "A learned potential's quench, last relaxed in r²SCAN+rVV10 by our DFT code.", "cubic_cell_side_angstrom": 10.383, "positions_angstrom": {"Al": [[8.93, 0.18, 4.64], [4.34, 9.35, 0.27], [9.43, 7.53, 1.4], [7.91, 8.4, 6.82], [7.01, 1.94, 2.88], [8.14, 0.91, 7.42], [0.03, 9.96, 1.91], [1.24, 2.6, 2.72], [3.85, 8.9, 3.19], [1.36, 8.38, 10.21], [7.49, 1.65, 10.13], [3.0, 10.36, 5.26], [4.04, 2.84, 4.18], [1.98, 3.93, 0.26], [7.36, 4.6, 9.66], [7.17, 5.88, 1.92], [9.26, 3.38, 1.33], [0.93, 8.32, 3.86], [6.32, 7.1, 10.14], [1.99, 9.95, 7.66], [8.11, 6.07, 4.33], [9.7, 6.52, 8.77], [4.82, 8.45, 6.13], [0.42, 1.83, 6.52], [3.73, 6.62, 1.26], [1.51, 4.63, 7.63], [5.85, 2.86, 7.62]], "Li": [[5.89, 0.77, 5.12], [2.96, 2.38, 6.76], [4.21, 5.12, 9.22], [7.28, 5.79, 7.35], [8.27, 9.11, 9.81], [0.29, 1.11, 9.72], [6.55, 4.04, 4.82], [10.06, 6.42, 5.96], [1.72, 5.32, 4.37], [5.9, 9.87, 8.57], [9.74, 3.32, 8.83], [4.8, 6.16, 3.9], [1.69, 7.36, 6.89], [3.9, 1.46, 1.65], [7.22, 9.93, 1.98]], "O": [[9.67, 1.69, 7.8], [3.08, 5.23, 0.47], [5.82, 8.7, 10.02], [3.13, 8.02, 0.25], [9.98, 9.47, 3.88], [6.58, 5.61, 3.61], [3.81, 1.54, 5.33], [4.28, 0.34, 9.57], [3.76, 4.48, 4.9], [0.06, 7.09, 10.29], [0.64, 3.71, 1.41], [9.54, 1.87, 5.16], [2.94, 2.58, 2.88], [0.93, 10.0, 0.34], [8.74, 5.01, 8.72], [8.56, 9.97, 6.29], [8.64, 4.5, 5.08], [8.81, 6.45, 2.76], [1.34, 3.3, 6.51], [3.38, 9.33, 6.74], [5.51, 6.38, 1.2], [5.7, 4.37, 6.65], [0.26, 1.23, 2.47], [6.22, 8.77, 7.05], [0.55, 3.72, 3.95], [8.57, 7.8, 8.31], [1.39, 0.38, 6.15], [5.73, 2.71, 3.75], [2.32, 9.47, 3.89], [3.01, 2.46, 0.2], [6.73, 1.39, 1.27], [4.76, 9.37, 4.63], [1.41, 8.57, 8.43], [7.45, 0.51, 3.78], [0.67, 8.11, 2.11], [1.15, 3.93, 9.15], [7.87, 6.94, 0.55], [3.62, 7.19, 2.9], [7.77, 4.41, 1.01], [4.39, 9.93, 1.9], [8.55, 2.97, 2.97], [4.21, 2.57, 8.17], [0.5, 6.05, 7.53], [1.09, 7.02, 4.98], [2.07, 1.12, 8.47], [3.22, 5.2, 7.46], [6.75, 1.72, 6.68], [6.74, 3.01, 9.16], [9.11, 2.28, 0.01], [7.57, 0.34, 8.98], [8.18, 7.05, 5.73], [8.85, 9.26, 1.32], [4.66, 6.72, 5.85], [6.12, 5.73, 9.06]], "Si": [[3.39, 1.64, 9.25], [9.44, 3.31, 4.34], [4.31, 5.2, 6.27]]}}, "density": {"method": "The volume that VASP's r²SCAN+rVV10 gave after the learned potential's quench.", "known_error": "It was 4% from the measured density (root mean square) in 45 oxide glasses and dense films.", "g_per_cm3": 2.64}, "thermal_conductivity": {"method": "Calculated by the harmonic theory of Allen and Feldman, in r²SCAN+rVV10 without spin, by our plane-wave PAW DFT code. That relaxed the cell's atoms again at its volume, to 0.003 eV/Å, and found its force constants by perturbation theory, at 500 eV and Γ. They were interpolated to 4×4×4 wavevectors, with the long-ranged forces of the Born charges. A mode's diffusivity sums its couplings to the others by the heat flux, and we gave that sum's delta function a Gaussian's standard deviation of 1.4 meV, which is four spacings of the lower half of the modes. The modes have Bose–Einstein statistics, and the structure is frozen at every temperature. Anharmonicity, the long free paths of sound waves, any electrons' heat and a film's interfaces are left out.", "known_error": "It usually reads low, and it failed its check on films. For about 55 bulk oxide glasses at room temperature, it gave a median 0.8 of the measured value, and 0.65 to 1.1 for eight in ten. About a quarter of those were measured as diffusivities, which we multiplied by our own heat capacities. For 19 oxide and nitride films the median was 0.8 too, but that range was 0.5 to 1.6, and it predicted the changes between one laboratory's films no better than assuming none. In–Zn and In–Ga–Zn oxides read 0.45 to 0.75, and no oxide of Hf or Zr could be checked. Other temperatures are nearly unchecked, and the cold values can be much lower still, as Si₃N₄'s was at 100 K.", "at_300_k_w_per_m_k": 1.37, "along_x_y_and_z_at_300_k_w_per_m_k": [1.27, 1.43, 1.42], "by_temperature_w_per_m_k": {"100 K": 0.579, "150 K": 0.883, "200 K": 1.1, "250 K": 1.26, "300 K": 1.37, "400 K": 1.52, "500 K": 1.6, "600 K": 1.65}}, "dielectric_response": {"method": "Perturbation theory in r²SCAN+rVV10 by our DFT code, on a shifted 2×2×2 mesh, with the ions' part from the harmonic modes at Γ. One soft mode can dominate that part in a cell.", "known_error": "These weren't themselves checked against measurements. In 356 oxide cells both constants were a median 2% above those of a method in VASP, whose static constant erred by about 25% against measured oxides. That one was 1.6 to 1.8 times too high for five of nine films with much La or Zr, and only 0.4 to 0.6 of the four highest measured constants, those of Nb₂O₅, SrTa₂O₆, LaLuO₃ and a bismuth borate.", "electronic_dielectric_constant": 2.59, "static_dielectric_constant": 7.34, "mean_born_charges_e": {"Al": 2.58, "Li": 1.05, "O": -1.75, "Si": 3.07}}, "run_times": ["r²SCAN+rVV10 relaxation, perturbation theory with a field and Allen–Feldman sums in our DFT code (99 atoms): 337 s on 16 vCPUs (AMD EPYC)."]}